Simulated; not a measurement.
{"formula": "Ag2SbF8", "space_group": "C2/m", "property": "lattice thermal conductivity", "of": {"temperature_K": 300}, "method": {"name": "harmonic phonons by finite displacements in r²SCAN+rVV10", "program": "Our DFT code for the forces and phonopy 4.13 for the interpolation, with our own scripts for the force constants and sums", "known_error": "In our tests of r²SCAN, 11 of 136 crystals with a measured structure had an imaginary mode, and in 7 crystals whose lowest mode was at 20i to 73i cm⁻¹, VASP's lay within 9 cm⁻¹ of it."}, "notes": ["The electrons are smeared by 0.15 eV, which weakens any anomaly that comes from the Fermi surface.", "The k-points can move a metal's low modes far: in our tests a denser mesh raised one by half in one metal, and made a large imaginary one real in another.", "The spectrum is that of this magnetic state, and weak moments that the real metal lacks could hide an instability.", "Wavevectors q are in the reciprocal axes of the conventional cell.", "The values leave out spin–orbit coupling.", "The remaining notes are on the crystal's structure and ground state.", "Without a U, r²SCAN+rVV10 can turn an insulating oxide or halide with moments into a metal.", "r²SCAN+rVV10 can give a metal moments that are too large, or that the real one lacks, and can choose the wrong order."], "caution": "Some of these results are doubtful; see the notes after them.", "values": {"conductivity_W_per_m_K": null}, "structure": {"cell": {"a": 9.523, "b": 7.662, "c": 4.438, "beta": 106}, "sites": [["Ag", "4i", 0.3622, 0, 0.6742], ["Sb", "2a", 0, 0, 0], ["F", "4i", 0.1228, 0, 0.7312], ["F", "4i", 0.3927, 0, 0.1966], ["F", "8j", 0.1213, 0.1766, 0.2379]], "relaxed_in": "r²SCAN+rVV10", "starting_structure": "a calculated one from the Alexandria database"}, "ground_state": {"method": "r²SCAN+rVV10", "program": "our DFT code", "energy_above_hull_meV_per_atom": 43, "magnetic_order": "ferromagnetic", "kind_of_order_is_decided_in_this_method": false}, "notes_on_the_results": {"notes": ["No conductivity was calculated, since the Boltzmann equation needs every phonon to be real.", "There are imaginary modes at 3 of the 6 wavevectors that were calculated. The lowest calculated mode is 65i cm⁻¹ at q = (0, 0, 1/2). It has 100% of its kinetic energy on F. F moves furthest. So in r²SCAN the crystal would distort at 0 K, but that functional can invent such a mode in a magnetic metal. In our test it gave a stable ferromagnet (hcp Co) a mode of about 250i cm⁻¹ in two codes, where PBEsol has a real one at 266 cm⁻¹.", "The remaining notes are on the crystal's structure and ground state.", "The magnetic order is undecided, since the lowest states are too close to rank with confidence.", "The ground state's Fermi level lies about 0.5 eV below a gap of about 1.5 eV, with 1 hole between them for every 11 atoms."]}, "run_times": {"this_property": ["Our DFT code, r²SCAN+rVV10 single point, 122 runs (spin-polarised): from 20 s (11 atoms, 480 k-points) to 3.0 min (22 atoms, 560 k-points) on 16 vCPUs, summing to 3.0 h.", "phonopy, phonon spectrum and thermal properties from given force constants (11 atoms): 2 s on 4 vCPUs (AMD EPYC).", "phonopy, phonon density of states from given force constants (11 atoms): 2 s on 4 vCPUs (AMD EPYC).", "Together these used 48 vCPU-hours."]}}